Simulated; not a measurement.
{"formula": "Y3S4", "space_group": "Cmmm", "property": "optical response and colour of a metal", "method": {"name": "r²SCAN", "program": "dft", "known_error": "In our tests on 21 metals, its reflectance near 633 nm missed the measured one by 4 percentage points in the median, but by 19 to 28 in copper, TiN and AuAl₂, and in an earlier test by 38 in VN."}, "notes": ["The spectrum is that of independent particles, without local fields or spin–orbit coupling. The free electrons' damping isn't calculated, but taken as 0.1 eV. The transitions between bands are smeared by 0.1 eV, and their lifetimes, which would smooth peaks and dips, are left out.", "A reflectance is a flat surface's at normal incidence, and the colour is that of its mirror reflection in daylight. They and ε are means over polarisations. The film is free-standing and has that mean ε, and the sunlight is AM1.5G. The sphere is far smaller than the wavelength, and a value for a range is a mean over photon energy. The dip is the lowest clear local minimum from 390 to 750 nm, and its place is only rough.", "The lowest plasmon is taken as the first energy at which ε₁ rises through zero with an ε₂ under 2, or under 5 if that zero is sharp. The strongest peak of energy loss can lie far higher."], "caution": "The crystal's structure or ground state is in some doubt; see the notes after the results.", "values": {"unscreened_plasma_energy_of_free_electrons_eV": 3.67, "least_unscreened_plasma_energy_over_polarisations_eV": 3.14, "polarisation_of_plasmon_and_onset": "along c", "lowest_plasmon_eV": 1.62, "interband_onset_eV": null, "width_of_clear_window_above_plasmon_eV": 1.67, "reflectance_percent": {"450 nm": 15, "550 nm": 10, "633 nm": 8, "650 nm": 7}, "permittivity_at_633_nm": {"ε1": 3.0, "ε2": 0.69}, "dip_in_reflectance": {"wavelength_nm": 700, "reflectance_percent": 4}, "interband_ε2": {"0.5 eV": 0.45, "0.75 eV": 0.21, "1 eV": 0.13, "1.25 eV": 0.1, "1.5 eV": 0.11, "2 eV": 0.59, "3 eV": 0.6, "5 eV": 3.7}, "colour_CIELAB": {"L*": 38, "a*": 0, "b*": -12, "C*": 12}, "sunlight_absorbed_by_an_opaque_piece_percent": 63, "daylight_through_a_10_nm_film_percent": 90, "width_of_hyperbolic_range_eV": 0.28, "absorption_of_a_small_sphere_in_water_um2_per_um3": {"400 to 700 nm": 2.6, "700 to 1350 nm": 27}, "mean_interband_ε2_from_800_to_2500_nm": 0.17}, "structure": {"cell": {"a": 7.84, "b": 10.912, "c": 3.934}, "sites": [["Y", "2a", 0, 0, 0], ["Y", "4f", 0.25, 0.25, 0.5], ["S", "4h", 0.241, 0, 0.5], ["S", "4i", 0, 0.2521, 0]], "relaxed_in": "r²SCAN", "starting_structure": "a calculated one from the Alexandria database"}, "ground_state": {"method": "r²SCAN", "program": "dft", "energy_above_hull_meV_per_atom": 10, "magnetic_order": "none"}, "notes_on_the_results": {"notes": ["The free electrons' plasma energy is 3.67 eV (3.9 along a, 3.1 along b and 3.9 along c). The plasmon is given for light polarised along c, where the crystal conducts best. With the transitions between bands, the lowest plasmon lies at 1.62 eV, where that polarisation's ε₁ rises through zero and ε₂, with the free electrons' part, is 0.41. By axis, the lowest plasmons are: 1.63 eV along a, 1.23 eV along b and 1.62 eV along c.", "Up to 8 eV, the mean ε₂ of the transitions between bands has local peaks of 0.79 at 2.2 eV, 5.2 at 4.2 eV and 7.4 at 6.3 eV. For light polarised along c, the ε₂ of the transitions between bands is already over 1 at 0.3 eV, the lowest energy that is looked at, so no onset is given. But it falls under 1 higher up. Counting only energies below 5 eV, it stays there longest from 0.36 eV, and that stretch ends at 3.29 eV. It stays under 1 from the plasmon up to 3.29 eV, which is a clear window of 1.67 eV.", "At 633 nm, by axis, ε is 2.2 + 0.37i along a, 4.7 + 1.3i along b and 2.3 + 0.35i along c. Depending on the polarisation, it reflects 4% along a, 15% along b and 4% along c, a contrast of 11 points.", "Between 0.5 and 5 eV, a small sphere of it in water absorbs with its most prominent peak at 1.30 eV, where its cross-section for each volume is 123 μm² per μm³ and ε is −3.5 + 0.75i for the polarisation that absorbs most. The sphere's plasmon needs ε₁ near −3.5 and a small ε₂.", "From 1.29 eV to 1.57 eV the crystal is hyperbolic: ε₁ is negative for one polarisation and positive for another, and in both larger in size than ε₂. The loss matters least at 1.42 eV, where ε is −2.0 + 0.58i along a, 1.8 + 0.53i along b and −2.0 + 0.60i along c. Its lower end is set by the positive ε₁, and just beyond it ε is 0.54 + 0.62i along b. Its upper end is set by the negative ε₁, and just beyond it ε is −0.39 + 0.43i along a.", "The remaining notes are on the crystal's structure and ground state.", "Another structure of this formula, one built by analogy with a form of Y₃Se₂S₂, in space group C2/m, lies 10 meV per atom below the crystal."]}, "run_times": {"this_property": ["r²SCAN single point with independent-particle optics (7 atoms, 336 k-points, 63 empty bands, k·p interpolation between the k-points): 23 min on 4 vCPUs (AMD EPYC)."]}}